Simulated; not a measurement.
{"formula": "ScTaPt4", "space_group": "C2/m", "property": "relaxed structure and formation energy", "method": {"name": "r²SCAN", "program": "our DFT code", "known_error": "On alloys and other crystals with few anions or none in our tests, it missed measured formation enthalpies by 0.05 eV per atom and volumes by 1.5% on average. Its competing phases and elements may have used any of our builds. Put on one zero, their energies agreed within 0.13 meV per atom in nine of ten, but about one magnetic run in fifty ended in another state."}, "notes": ["A learned potential took the relaxation's first steps, and DFT finished it. No distortion of lower symmetry was looked for, except any that an order of spins or orbitals brings, so the crystal may be unstable against one.", "The values with spin–orbit coupling rest on a further run, with no atom moved. All the others leave it out. In our tests on six compounds, our DFT code and VASP differed by 0.01 eV per atom on average in the coupling's effect on the formation energy.", "The hull is built from a list of measured and predicted phases of these elements, in the same method. Most of those were relaxed by a learned potential and then loosely by DFT, which in a few left the potential's cell as it was.", "In our tests the cohesive energies of 22 transition metals missed by 0.4 eV per atom on average, and a compound carries its elements' errors in proportion.", "The states at the Fermi level are averaged over about 0.1 eV.", "A label such as Pt1 counts that element's sites, in the structure's order.", "The formation energy is relative to hcp Sc (ferromagnetic in r²SCAN, unlike the real metal; the moments lower that metal by about 40 meV per Sc atom), bcc Ta and fcc Pt.", "Our list of phases has no other structure of this formula, so none was compared."], "structure": {"cell": {"a": 9.507, "b": 2.896, "c": 7.704, "beta": 113.88}, "sites": [["Sc", "2a", 0, 0, 0], ["Ta", "2c", 0, 0, 0.5], ["Pt", "4i", 0.3362, 0, 0.1734], ["Pt", "4i", 0.3378, 0, 0.6645]], "relaxed_in": "r²SCAN", "before_relaxation": {"source": "a calculated one from the Alexandria database", "space_group": "C2/m", "cell": {"a": 9.551, "b": 2.925, "c": 7.754, "beta": 113.88}, "sites": [["Sc", "2a", 0, 0, 0], ["Ta", "2c", 0, 0, 0.5], ["Pt", "4i", 0.3364, 0, 0.1733], ["Pt", "4i", 0.3376, 0, 0.6645]]}}, "values": {"formation_energy_eV_per_atom": -0.913, "energy_above_hull_meV_per_atom": 104, "cohesive_energy_eV_per_atom": 6.7, "band_gap_eV": 0.0, "states_at_fermi_level_per_eV_per_atom": 0.54, "unenhanced_sommerfeld_coefficient_mJ_per_K2_per_mol_of_atoms": 1.28, "density_g_per_cm3": 17.23, "volume_Å3_per_atom": 16.16, "magnetic_order": "none", "formation_energy_with_spin_orbit_eV_per_atom": -0.889, "band_gap_with_spin_orbit_eV": 0.0, "states_at_fermi_level_with_spin_orbit_per_eV_per_atom": 0.52, "dimensions_of_bonding": 3, "is_polar": false, "nearest_neighbours_Å": {"Ta–Pt": 2.77, "Sc–Pt": 2.82}, "neighbours": {"Sc": "10 Pt (4 at 2.82, 4 at 2.83 and 2 at 2.92 Å) and 2 Sc at 2.90 Å [cuboctahedron]", "Ta": "10 Pt (8 at 2.77 and 2 at 2.94 Å) and 2 Ta at 2.90 Å [cuboctahedron]", "Pt1": "2 Ta at 2.77 Å, 3 Sc (2 at 2.83 and 1 at 2.92 Å) and 7 Pt at 2.83 to 2.90 Å [cuboctahedron]", "Pt2": "3 Ta (2 at 2.77 and 1 at 2.94 Å), 7 Pt at 2.81 to 2.90 Å and 2 Sc at 2.82 Å [cuboctahedron]"}, "shortest_distances_of_other_pairs_Å": {"Sc–Ta": 3.85}, "lowest_mixture_of_other_formulas": [{"formula": "ScPt2", "space_group": "I4_1/amd", "share_of_atoms": 0.5, "formation_energy_eV_per_atom": -1.218, "structure_is_from": "Alexandria"}, {"formula": "TaPt2", "space_group": "Cmcm", "share_of_atoms": 0.5, "formation_energy_eV_per_atom": -0.817, "structure_is_from": "the Materials Project"}], "energy_above_that_mixture_meV_per_atom": 104}, "notes_on_the_results": {"notes": ["No lower state came from starting with parallel or opposed spins."]}, "run_times": {"relaxation_and_ground_state": ["The learned potential PET-MAD, first guess at the structure, which DFT may not use (6 atoms): 16 s on 4 vCPUs (AMD EPYC).", "Our DFT code, r²SCAN single point, 8 runs (6 atoms): from 10 s (108 k-points, spin-polarised) to 35 s (972 k-points) on 4 vCPUs (Intel Xeon), summing to 2.4 min.", "Our DFT code, r²SCAN single point, 4 runs (12 atoms, spin-polarised, light settings): from 12 s (192 k-points) to 34 s (200 k-points) on 16 vCPUs (Intel Xeon), summing to 88 s.", "Our DFT code, r²SCAN relaxation, 2 runs (6 atoms, 5 steps): 7 s (432 k-points) and 13 s (972 k-points) on 16 vCPUs (Intel Xeon).", "Our DFT code, r²SCAN single point with band energies (6 atoms, 432 k-points, bands at 571 k-points): 11 s on 16 vCPUs (Intel Xeon).", "Our DFT code, r²SCAN single point with density of states (6 atoms, 225 k-points, 1,800-point k-mesh for the density of states): 6 s on 16 vCPUs (AMD EPYC).", "Our DFT code, r²SCAN+SOC single point with density of states (6 atoms, 225 k-points, 1,800-point k-mesh for the density of states): 22 s on 16 vCPUs (AMD EPYC).", "Together these used 50 vCPU-minutes."]}}